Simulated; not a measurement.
{"formula": "VSb2", "space_group": "C2/m", "property": "altermagnetism and spin splitting", "method": {"name": "r²SCAN", "program": "dft", "known_error": "Its classing of a given order agreed with a second analysis for all 137 antiferromagnets in our tests, so it is as sure as the calculated order and structure."}, "notes": ["In the calculated order, spins are opposed in all of the V–V pairs at 3.02 Å and in none at 3.60 Å. The real crystal's pattern can be another.", "The values leave out spin–orbit coupling."], "caution": "The crystal's structure or ground state is in some doubt; see the notes after the results.", "values": {"is_altermagnet": false, "largest_spin_moment_within_a_sphere_μB": 0.68}, "structure": {"cell": {"a": 10.068, "b": 3.597, "c": 8.104, "beta": 120.79}, "sites": [["V", "4i", 0.1507, 0, 0.1903], ["Sb", "4i", 0.1534, 0, 0.5423], ["Sb", "4i", 0.4054, 0, 0.1077]], "relaxed_in": "r²SCAN", "starting_structure": "a calculated one from the Open Quantum Materials Database"}, "ground_state": {"method": "r²SCAN", "program": "dft", "energy_above_hull_meV_per_atom": 88, "magnetic_order": "antiferromagnetic"}, "notes_on_the_results": {"notes": ["It isn't an altermagnet, since a translation takes one spin's atoms to the other's, which makes the two spins' bands the same at every k-point. None of the orders that were searched is one.", "The remaining notes are on the crystal's structure and ground state.", "Another structure of this formula, one built by analogy with a form of CrSb₂, in space group Pnnm, lies 33 meV per atom below the crystal.", "Only some starts reach its moments, and DFT often gives such a metal moments that the real one lacks, so this one's may not be real."]}}